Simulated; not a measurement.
{"material": "HfB₂ on ZnO(000-1)", "family": "contacts to zinc oxide and gallium oxide", "design": {"semiconductor": "ZnO", "face": "(000-1)", "contact": "HfB2"}, "name": "HfB₂ on ZnO(000-1)", "semiconductor": "ZnO", "semiconductor_face": "(000-1)", "contact": "HfB2", "contact_structure": "AlB₂ type", "contact_space_group": "P6/mmm", "spin": "none, so any magnetic order is left out", "terminating_element": null, "segregated_element": null, "method": "Periodic cells of alternating semiconductor and contact, each with two interfaces and its own orientation of the contact, which takes the strain. The learned potential PET-MAD chose each cell's endings and arrangement. Our DFT code then relaxed all but the semiconductor's middle in r²SCAN (PAW, 480 eV). A barrier joins r²SCAN's Fermi level to the bulk's HSE06 band edges through the electrostatic potential in that middle, with spin–orbit coupling in the valence edge. It is the named face's, and the interface energy is the mean of that face's and the opposite one's. The interface energy is against the bulk semiconductor and the strained contact, whose strain energy is the learned potential's, at the chemical potentials given, which are in the middle of any range that is left free, and against the pure element for any added atoms. That with no reservoir has each cell at the potentials that favour it least, of those that the two crystals allow. A relaxation has settled once its forces are under 0.12 eV/Å and the next step promises under 0.03 eV, or once they are under 0.35 eV/Å and two steps have gained under 0.03 eV.", "check_against_measurements": {"summary": "This method failed its comparison with measurements on such contacts. Against published electron barriers of 28 contacts on ZnO and β-Ga₂O₃, it was 0.57 eV off (root mean square), and 0.28 eV too low on average. The difference between two contacts was 0.75 eV off, which is worse than the 0.25 eV of predicting none, as it makes barriers vary with the metal far more than measured ones do. Compounds and interface energies are unchecked. That comparison came before the search was made to favour stoichiometric faces, and a rerun of most of its cases was still worse than predicting none. The calculated gaps of ZnO and β-Ga₂O₃ are only 2.50 and 4.19 eV, against a measured 3.35 (as quoted in Allen's thesis, University of Canterbury, 2008) and 4.88 (as quoted by Mock et al., Physical Review B 96, 245205, 2017), so hole barriers are probably too low. So these values are this method's, and aren't known to be a real contact's.", "properties": {}}, "notes": ["on this polar face the barrier is rough, as the potential's slope in the semiconductor's middle is followed in a straight line to the face", "every interface is clean and at 0 K; the search lets the outer 3 to 4 Å of each crystal mix, which for a reactive metal can take up most or all of the contact, as that may be only 11 Å thick", "the search is short and can miss the lowest arrangement, and the barriers have no image lowering or band bending", "the k-mesh is shifted to leave out the zone's centre, so states at a band's very edge aren't sampled; a negative barrier means that the Fermi level lies in the band, and its size is rough", "VASP supplied the band edges' small steps from the k-mesh to the true extrema, and the spin–orbit shift", "in choosing the cells, any more or less O than a stoichiometric face has was priced at whichever end of the semiconductor's range of chemical potentials favours it least", "the search could add or remove outer atoms, so the element that meets the contact needn't be the one that usually ends this face"], "caution": "Some of these results are doubtful; see the notes after them.", "electron_barrier_eV": 1.35, "hole_barrier_eV": 1.15, "hse06_band_gap_eV": 2.5, "interface_energy_J_per_m2": -2.38, "interface_energy_with_no_reservoir_J_per_m2": 0.96, "values_are": "means over the cells", "cells_without_a_result": 0, "barrier_standard_error_eV": 0.27, "barrier_standard_error_is": "from the 0.27 eV by which such a contact's cells usually scatter", "chemical_potentials_against_the_elements_eV": {"Zn": -1.64, "O": -1.64, "Hf": -1.6, "B": -0.8}, "cells": [{"contact_face": "(0001)", "contact_strains_percent": [3.3, 3.3], "area_angstrom2": 27.3, "formula": "B24Hf15O28Zn24", "electron_barrier_eV": 1.35, "hole_barrier_eV": 1.15, "interface_energy_J_per_m2": -2.38, "rough_electron_barrier_at_the_opposite_face_eV": -0.57, "k_mesh": [6, 6, 1], "largest_force_eV_per_angstrom": 0.096, "relaxation_settled": true, "thickest_mixed_layer_angstrom": 0.0, "contact_atoms": 39, "contact_atoms_over_3.6_angstrom_from_the_semiconductors": 21, "structure_from_the_learned_potential": {"lattice_angstrom": [[4.858, 2.805, 0.0], [-4.858, 2.805, 0.0], [1.622, -0.954, 38.612]], "species": ["B", "B", "B", "B", "B", "B", "Hf", "Hf", "Hf", "O", "O", "O", "Zn", "Zn", "Zn", "O", "O", "O", "Zn", "Zn", "Zn", "O", "O", "O", "Zn", "Zn", "Zn", "O", "O", "O", "Zn", "Zn", "Zn", "O", "O", "O", "Zn", "Zn", "Zn", "O", "O", "O", "Zn", "Zn", "Zn", "O", "O", "O", "Zn", "Zn", "Zn", "O", "O", "O", "Zn", "Zn", "Zn", "O", "O", "O", "O", "Hf", "Hf", "Hf", "B", "B", "B", "B", "B", "B", "Hf", "Hf", "Hf", "B", "B", "B", "B", "B", "B", "Hf", "Hf", "Hf", "B", "B", "B", "B", "B", "B", "Hf", "Hf", "Hf"], "cartesian_positions_angstrom": [[-3.238, 3.75, -12.993], [0.001, 3.75, -12.993], [3.24, 3.75, -12.993], [-1.618, 4.684, -12.923], [1.621, 4.684, -12.923], [0.001, 1.88, -12.923], [-1.618, 2.816, -11.282], [4.859, 2.816, -11.282], [1.62, 2.816, -11.282], [3.242, 3.751, -10.098], [0.003, 3.751, -10.098], [-3.236, 3.751, -10.098], [1.622, 0.943, -8.082], [3.241, 3.748, -8.082], [0.002, 3.748, -8.082], [0.002, 0.008, -7.525], [1.622, 2.813, -7.525], [-1.617, 2.813, -7.525], [-1.619, 2.808, -5.508], [0.0, 0.004, -5.508], [1.62, 2.808, -5.508], [1.62, 0.939, -4.93], [-1.619, 0.939, -4.93], [0.001, 3.744, -4.93], [1.619, 0.935, -2.929], [-1.619, 0.935, -2.929], [0.0, 3.74, -2.929], [-1.619, 2.805, -2.296], [0.0, 0.0, -2.296], [1.619, 2.805, -2.296], [-1.619, 2.805, -0.316], [0.0, 0.0, -0.316], [1.619, 2.805, -0.316], [1.619, 0.935, 0.316], [-1.619, 0.935, 0.316], [0.0, 3.74, 0.316], [1.619, 0.935, 2.296], [-1.619, 0.935, 2.296], [0.0, 3.74, 2.296], [-1.619, 2.805, 2.929], [0.0, 0.0, 2.929], [1.619, 2.805, 2.929], [-1.619, 2.823, 4.906], [0.017, -0.017, 4.906], [1.597, 2.79, 4.906], [1.619, 0.931, 5.565], [-1.621, 0.931, 5.475], [-0.001, 3.736, 5.571], [3.234, 3.733, 7.409], [-0.002, 3.731, 7.56], [-3.238, 3.731, 7.546], [1.634, 2.822, 8.155], [-1.606, 2.769, 8.162], [-0.033, 5.606, 8.152], [-2.042, 2.316, 10.063], [-0.206, 0.596, 10.05], [2.238, 2.672, 10.06], [-3.243, 3.73, 10.42], [-0.035, 5.576, 12.555], [1.62, 2.83, 12.555], [-1.588, 2.77, 12.554], [-1.629, 4.656, 13.604], [0.008, 1.853, 13.603], [-3.241, 1.868, 13.606], [3.238, 3.726, 15.294], [-0.001, 3.725, 15.296], [-3.24, 3.726, 15.298], [1.619, 2.793, 15.387], [-0.002, 5.597, 15.387], [-1.62, 2.792, 15.387], [-1.62, 4.662, 17.073], [-0.001, 1.858, 17.073], [1.618, 4.662, 17.073], [-1.618, 2.793, 18.784], [0.001, 5.598, 18.784], [1.62, 2.793, 18.784], [-3.238, 3.727, 18.778], [3.239, 3.727, 18.777], [0.001, 3.727, 18.777], [-1.619, 4.663, 20.498], [0.001, 1.858, 20.498], [1.62, 4.663, 20.498], [-1.617, 2.794, 22.214], [0.003, 5.599, 22.214], [1.622, 2.794, 22.214], [-3.237, 3.728, 22.215], [3.241, 3.728, 22.215], [0.002, 3.728, 22.215], [-1.617, 4.665, 23.925], [0.002, 1.86, 23.925], [1.622, 4.665, 23.925]]}, "structure_relaxed_in_r2scan": {"lattice_angstrom": [[4.858, 2.805, 0.0], [-4.858, 2.805, 0.0], [1.618, -0.952, 38.526]], "species": ["B", "B", "B", "B", "B", "B", "Hf", "Hf", "Hf", "O", "O", "O", "Zn", "Zn", "Zn", "O", "O", "O", "Zn", "Zn", "Zn", "O", "O", "O", "Zn", "Zn", "Zn", "O", "O", "O", "Zn", "Zn", "Zn", "O", "O", "O", "Zn", "Zn", "Zn", "O", "O", "O", "Zn", "Zn", "Zn", "O", "O", "O", "Zn", "Zn", "Zn", "O", "O", "O", "Zn", "Zn", "Zn", "O", "O", "O", "O", "Hf", "Hf", "Hf", "B", "B", "B", "B", "B", "B", "Hf", "Hf", "Hf", "B", "B", "B", "B", "B", "B", "Hf", "Hf", "Hf", "B", "B", "B", "B", "B", "B", "Hf", "Hf", "Hf"], "cartesian_positions_angstrom": [[-3.236, 3.751, -13.025], [0.002, 3.751, -13.025], [3.241, 3.751, -13.025], [-1.617, 4.686, -12.932], [1.622, 4.686, -12.932], [0.002, 1.881, -12.932], [-1.617, 2.814, -11.304], [4.861, 2.814, -11.305], [1.622, 2.815, -11.305], [3.241, 3.756, -10.106], [0.002, 3.756, -10.106], [-3.236, 3.756, -10.106], [1.621, 0.948, -8.12], [3.241, 3.753, -8.12], [0.002, 3.753, -8.12], [0.002, 0.013, -7.514], [1.621, 2.818, -7.514], [-1.618, 2.818, -7.514], [-1.618, 2.812, -5.525], [0.001, 0.007, -5.525], [1.62, 2.812, -5.525], [1.62, 0.942, -4.915], [-1.618, 0.942, -4.915], [0.001, 3.747, -4.915], [1.619, 0.935, -2.929], [-1.619, 0.935, -2.929], [0.0, 3.74, -2.929], [-1.619, 2.805, -2.296], [0.0, 0.0, -2.296], [1.619, 2.805, -2.296], [-1.619, 2.805, -0.316], [0.0, 0.0, -0.316], [1.619, 2.805, -0.316], [1.619, 0.935, 0.316], [-1.619, 0.935, 0.316], [0.0, 3.74, 0.316], [1.619, 0.935, 2.296], [-1.619, 0.935, 2.296], [0.0, 3.74, 2.296], [-1.619, 2.805, 2.929], [0.0, 0.0, 2.929], [1.619, 2.805, 2.929], [-1.63, 2.824, 4.928], [0.023, -0.007, 4.928], [1.603, 2.781, 4.927], [1.618, 0.931, 5.608], [-1.62, 0.931, 5.483], [-0.001, 3.736, 5.555], [3.237, 3.732, 7.44], [-0.002, 3.732, 7.564], [-3.241, 3.732, 7.65], [1.632, 2.847, 8.171], [-1.585, 2.76, 8.17], [-0.052, 5.59, 8.17], [-1.979, 2.341, 10.123], [-0.214, 0.526, 10.126], [2.188, 2.711, 10.126], [-3.24, 3.729, 10.274], [-0.038, 5.571, 12.386], [1.619, 2.837, 12.387], [-1.579, 2.773, 12.388], [-1.622, 4.66, 13.494], [0.009, 1.865, 13.494], [-3.243, 1.87, 13.493], [3.239, 3.731, 15.174], [0.0, 3.731, 15.168], [-3.238, 3.731, 15.163], [1.622, 2.799, 15.274], [-0.003, 5.602, 15.274], [-1.618, 2.794, 15.274], [-1.618, 4.667, 16.963], [0.001, 1.864, 16.963], [1.619, 4.668, 16.963], [-1.618, 2.797, 18.685], [0.0, 5.602, 18.685], [1.62, 2.797, 18.685], [-3.238, 3.731, 18.669], [3.24, 3.731, 18.668], [0.001, 3.731, 18.669], [-1.619, 4.664, 20.386], [0.001, 1.86, 20.385], [1.62, 4.665, 20.385], [-1.619, 2.798, 22.096], [0.001, 5.602, 22.096], [1.62, 2.797, 22.096], [-3.238, 3.731, 22.111], [3.24, 3.731, 22.11], [0.001, 3.731, 22.11], [-1.619, 4.668, 23.822], [0.001, 1.863, 23.822], [1.62, 4.668, 23.822]]}}], "notes_on_the_results": {"notes": ["in cell 1 the two interfaces together hold much more O than the semiconductor's formula gives, as the search could add and remove atoms; a real contact with less O to draw on could have another barrier", "a negative interface energy may mean that the two crystals gain by reacting, or may come from where a free chemical potential was put in its range. The barrier is that of the arrangements found, and another search could give a different one", "the search could add or remove atoms at the chemical potentials given, as if from a reservoir, and the interface energy includes what that gained; had the two crystals been their only source, with pure elements left over, the same cells would give 0.96 J/m², or less if those elements reacted in turn"]}, "run_times": ["structure search with the learned potential PET-MAD, 2 runs (91 to 211 atoms): 552 to 1,235 s each on 16 vCPUs (AMD EPYC).", "r²SCAN relaxation in our DFT code (91 atoms): 491 s on 16 vCPUs (AMD EPYC).", "r²SCAN single point in our DFT code (91 atoms): 344 s on 16 vCPUs (AMD EPYC)."]}